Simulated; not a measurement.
{"formula": "K2CeCdO4", "space_group": "P2/m", "property": "effective masses", "method": {"name": "r²SCAN without spin–orbit coupling or phonons, as the bare bands' conductivity masses, averaged over each edge's carriers at 300 K", "program": "The DFT code and BoltzTraP2 26.3.1"}, "notes": ["A carrier's mass is the harmonic mean over directions.", "The distance to the next band is the least at one k-point, among the states within 0.1 eV of the edge.", "A density-of-states mass gives the effective density of states at 300 K, and can lie under the conductivity mass where a band isn't parabolic.", "Values are capped at 50 mₑ. A heavier mass is only rough, and the interpolation's noise can make it far too light.", "Coordinates of k are in the reciprocal axes of the conventional cell.", "The remaining notes are on the crystal's structure and ground state.", "The gap of an oxide of Zn, Cd, In or tetravalent Sn in r²SCAN is often half the real one."], "caution": "Some of these results are doubtful; see the notes after them.", "structure": {"cell": {"a": 5.881, "b": 3.546, "c": 6.525, "beta": 108.47}, "sites": [["K", "1a", 0, 0, 0], ["K", "1e", 0.5, 0.5, 0], ["Ce", "1f", 0, 0.5, 0.5], ["Cd", "1g", 0.5, 0, 0.5], ["O", "2m", 0.214, 0, 0.6962], ["O", "2n", 0.2534, 0.5, 0.3094]], "relaxed_in": "r²SCAN", "starting_structure": "a calculated one from the Alexandria database"}, "values": {"electron_mass_mₑ": 29, "electron_masses_by_direction_mₑ": {"along b": 11, "at 9° from a": "over 50", "at 9° from the normal to the ab plane": "over 50"}, "electron_density_of_states_mass_mₑ": 18, "effective_density_of_conduction_states_at_300_K_per_cm3": 1.9e+21, "conduction_bottom_at": "zone-boundary point k = (0, 0, 0.5)", "distance_to_the_next_conduction_band_eV": 0.19, "hole_mass_mₑ": 2.7, "hole_masses_by_direction_mₑ": {"along b": 1.4, "at 7° from the normal to the bc plane": 3.0, "at 7° from c": 9.5}, "hole_density_of_states_mass_mₑ": 3.2, "effective_density_of_valence_states_at_300_K_per_cm3": 1.4e+20, "valence_top_at": "zone-boundary point k = (0.5, 0, 0)", "distance_to_the_next_valence_band_eV": 0.01}, "ground_state": {"method": "r²SCAN", "program": "dft", "energy_above_hull_meV_per_atom": 23, "magnetic_order": "none"}, "notes_on_the_results": {"notes": ["Electrons, whose edge lies at the zone-boundary point k = (0, 0, 0.5): 11.1 mₑ along b, 110 at 9° from a and 210 at 9° from the normal to the ab plane, with a harmonic mean of 28.9. Their density-of-states mass, with all bands and valleys, is 17.6 mₑ. At the edge's own wavevector, the next band lies 0.21 eV higher. Among the states within 0.1 eV of the edge, that vertical distance falls to about 0.19 eV.", "The conduction band may be cerium's 4f, which r²SCAN misplaces."], "on_the_method": {"known_error": "We have no test on bands as narrow as its electrons', whose masses depend strongly on the functional, and whose real carriers often hop as small polarons."}}, "run_times": {"this_property": ["r²SCAN single point with band energies (8 atoms, 80 k-points, bands at 121 k-points): 18 s on 4 vCPUs (Intel Xeon).", "r²SCAN single point with band energies, 4 runs (8 atoms, 80 k-points): from 6 s (bands at 320 k-points) to 12 s (bands at 292 k-points) on 16 vCPUs (Intel Xeon), summing to 38 s.", "BoltzTraP2, band interpolation and Boltzmann transport (8 atoms, 7 bands, 634 irreducible k-points): 9 s on 4 vCPUs (AMD EPYC).", "Together these used 12 vCPU-minutes."]}}